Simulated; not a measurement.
{"formula": "GeN4H10F6", "space_group": "P2_1/c", "property": "effective masses", "method": {"name": "r²SCAN+rVV10 without spin–orbit coupling or phonons, as the bare bands' conductivity masses, averaged over each edge's carriers at 300 K", "program": "The DFT code and BoltzTraP2 26.3.1"}, "notes": ["A carrier's mass is the harmonic mean over directions.", "The distance to the next band is the least at one k-point, among the states within 0.1 eV of the edge.", "Values are capped at 50 mₑ. A heavier mass is only rough, and the interpolation's noise can make it far too light.", "The remaining notes are on the crystal's structure and ground state.", "In a crystal of molecules, the gap in r²SCAN+rVV10 was typically 35 to 45% narrower than by G₀W₀ in our tests."], "caution": "Some of these results are doubtful; see the notes after them.", "values": {"electron_mass_mₑ": 1.1, "electron_masses_by_direction_mₑ": {"at 24° from a": 0.76, "at 14° from [101]": 1.2, "along b": 2.0}, "electron_density_of_states_mass_mₑ": 1.2, "effective_density_of_conduction_states_at_300_K_per_cm3": 3.5e+19, "conduction_bottom_at": "Γ", "distance_to_the_next_conduction_band_eV": 0.35, "hole_mass_mₑ": 7.1, "hole_masses_by_direction_mₑ": {"along b": 2.8, "at 5° from a": 18, "at 5° from the normal to the ab plane": "over 50"}, "hole_density_of_states_mass_mₑ": 9.0, "effective_density_of_valence_states_at_300_K_per_cm3": 6.7e+20, "valence_top_at": "Γ", "distance_to_the_next_valence_band_eV": 0.0}, "structure": {"cell": {"a": 5.869, "b": 5.096, "c": 11.541, "beta": 110.27}, "sites": [["Ge", "2a", 0, 0, 0], ["N", "4e", 0.3108, 0.0994, 0.7779], ["N", "4e", 0.4102, 0.1618, 0.3419], ["H", "4e", 0.1563, 0.1427, 0.7048], ["H", "4e", 0.2672, 0.5348, 0.3332], ["H", "4e", 0.2776, 0.0798, 0.3683], ["H", "4e", 0.4344, 0.0143, 0.7405], ["H", "4e", 0.4546, 0.7171, 0.0792], ["F", "4e", 0.0787, 0.6953, 0.6376], ["F", "4e", 0.1234, 0.7487, 0.4232], ["F", "4e", 0.2934, 0.152, 0.0565]], "relaxed_in": "r²SCAN+rVV10", "starting_structure": "a calculated one from the Materials Project"}, "ground_state": {"method": "r²SCAN+rVV10", "program": "dft", "energy_above_hull_meV_per_atom": 128, "magnetic_order": "none"}, "notes_on_the_results": {"notes": ["Holes, whose edge lies at Γ: 2.80 mₑ along b, 17.5 at 5° from a and 120 at 5° from the normal to the ab plane, with a harmonic mean of 7.10. Their density-of-states mass, with all bands and valleys, is 8.95 mₑ. At the edge's own wavevector, the next band lies 0.03 eV lower. Among the states within 0.1 eV of the edge, that vertical distance falls to zero."], "on_the_method": {"known_error": "We have no test on crystals of molecules or on bands as narrow as its holes', whose masses depend strongly on the functional, and whose real carriers often hop as small polarons."}}, "run_times": {"this_property": ["r²SCAN+rVV10 single point with band energies, 6 runs (42 atoms, 32 k-points): from 7 s (bands at 12 k-points) to 28 s (bands at 320 k-points) on 16 vCPUs, summing to 1.8 min.", "BoltzTraP2, band interpolation and Boltzmann transport (42 atoms, 6 bands, 568 irreducible k-points): 17 s on 4 vCPUs (AMD EPYC).", "Together these used 30 vCPU-minutes."]}}